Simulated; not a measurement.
{"formula": "C4H2N2O4", "space_group": "P2_12_12_1", "property": "effective masses", "method": {"name": "r²SCAN+rVV10 without spin–orbit coupling or phonons, as the bare bands' conductivity masses, averaged over each edge's carriers at 300 K", "program": "The DFT code and BoltzTraP2 26.3.1"}, "notes": ["A carrier's mass is the harmonic mean over directions.", "The distance to the next band is the least at one k-point, among the states within 0.1 eV of the edge.", "A density-of-states mass gives the effective density of states at 300 K, and can lie under the conductivity mass where a band isn't parabolic.", "Coordinates of k are in the reciprocal axes of the conventional cell."], "caution": "Some of these results are doubtful; see the notes after them.", "values": {"electron_mass_mₑ": 5.2, "electron_masses_by_direction_mₑ": {"along c": 2.8, "along b": 7.1, "along a": 12}, "electron_density_of_states_mass_mₑ": 9.0, "effective_density_of_conduction_states_at_300_K_per_cm3": 6.8e+20, "conduction_bottom_at": "near k = (0.23, 0, 0)", "distance_to_the_next_conduction_band_eV": 0.0, "hole_mass_mₑ": 5.0, "hole_masses_by_direction_mₑ": {"along c": 3.4, "along a": 5.8, "along b": 8.1}, "hole_density_of_states_mass_mₑ": 4.2, "effective_density_of_valence_states_at_300_K_per_cm3": 2.1e+20, "valence_top_at": "Γ", "distance_to_the_next_valence_band_eV": 0.0}, "structure": {"cell": {"a": 5.753, "b": 5.82, "c": 13.588}, "sites": [["C", "4a", 0.0573, 0.2053, 0.3773], ["C", "4a", 0.0751, 0.4214, 0.4405], ["C", "4a", 0.1556, 0.6751, 0.1884], ["C", "4a", 0.2022, 0.9534, 0.6289], ["H", "4a", 0.0495, 0.1587, 0.7326], ["H", "4a", 0.1068, 0.215, 0.0255], ["O", "4a", 0.0531, 0.8065, 0.6319], ["O", "4a", 0.1776, 0.5053, 0.2396], ["O", "4a", 0.2088, 0.0638, 0.3783], ["O", "4a", 0.2426, 0.4531, 0.4934], ["N", "4a", 0.1047, 0.0714, 0.0687], ["N", "4a", 0.1862, 0.1513, 0.6847]], "relaxed_in": "r²SCAN+rVV10", "starting_structure": "a measured one, of the deuterated compound, from the Crystallography Open Database"}, "ground_state": {"method": "r²SCAN+rVV10", "program": "dft", "energy_above_hull_meV_per_atom": 176, "magnetic_order": "none"}, "notes_on_the_results": {"notes": ["The conduction band comes within 0.02 eV of its bottom at Γ too.", "The gap of these bands, 1.89 eV, is well under HSE06's with spin–orbit coupling, 3.19, so their edges may be other states than the real ones, or have other shapes.", "The remaining notes are on the crystal's structure and ground state.", "Another structure of this formula, a measured one (COD 2228286) in space group P2_1/c, made of separate C₄H₂O₄N₂ molecules whose atoms are bonded differently, lies 30 meV per atom below the crystal.", "In our tests on crystals of molecules, so narrow a gap in r²SCAN+rVV10 was typically 25 to 40% narrower than HSE06's, which may itself be too narrow."], "on_the_method": {"known_error": "We have no test on crystals of molecules or on bands as narrow as its electrons' and holes', whose masses depend strongly on the functional, and whose real carriers often hop as small polarons."}}, "run_times": {"this_property": ["r²SCAN+rVV10 single point with band energies, 7 runs (48 atoms, 24 k-points): from 14 s (bands at 1 k-point) to 99 s (bands at 245 k-points) on 16 vCPUs, summing to 6.1 min.", "BoltzTraP2, band interpolation and Boltzmann transport (48 atoms, 8 bands, 697 irreducible k-points): 17 s on 4 vCPUs (Intel Xeon).", "Together these used 99 vCPU-minutes."]}}